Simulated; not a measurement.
{"reaction": "GaH2Et → GaH3 + C2H4", "what": "β-Hydride elimination from Et in ethyldihydridogallium, in the gas", "ligands": {"Et": "ethyl"}, "about": "Each species is calculated as one uncharged molecule in vacuum, in its lowest form found, whatever its form in a real solid, liquid or vapour. Molecules are chosen to fill series, and some have never been made.", "series": ["β-Hydride elimination from Et in MH2Et, in the gas", "β-Hydride elimination from X in GaH2X, in the gas", "β-Hydride elimination from Et in GaEtZ2, in the gas"], "method": {"program": "The DFT code, in Gaussian basis sets, with all electrons and scalar relativity (X2C).", "structures": "Shapes, conformers and spins were searched with the learned potential OrbMol-v2. The lowest few of each spin were then relaxed in PBE0-D3(BJ), which also gave the harmonic vibrations. That used x2c-TZVPPall on C and H, and the energies' basis on other atoms.", "energies": "Single points on those structures, each with a search for lower electronic states, in x2c-TZVPPall (quadruple zeta from K on) with added diffuse functions, and with no counterpoise correction. Open shells are unrestricted, and so is a singlet where that lowers it. Each species has the spin that is lowest in ωB97M-V, which is the main method. ωB97M(2) is a double hybrid.", "CCSD(T)": "On restricted Hartree–Fock orbitals, in x2c-TZVPPall, plus MP2's change on going to x2c-QZVPPall with added diffuse functions. Hf to Hg instead have cc-pwCVTZ-PP and cc-pwCVQZ-PP, with core potentials. The valence is correlated, with any shells just under it, and the rest is frozen. It isn't extrapolated to a complete basis.", "thermal_terms": "An ideal gas at 1 bar, of rigid rotors with PBE0-D3(BJ)'s unscaled harmonic vibrations. The entropy of modes under about 100 cm⁻¹ is damped by Grimme's formula. Only one conformer counts, so entropies and free energies of floppy molecules are rough. All the methods share these terms, and the spin–orbit shift.", "charges_and_bond_orders": "Intrinsic charges and spin populations come from the DFT code's own form of intrinsic atomic orbitals, and bond orders are Wiberg–Mayer indices in similar orbitals.", "spin_orbit_coupling": "Only degenerate radicals' first-order lowering is counted, from their PBE0 orbitals, or for a free atom from the DFT code's built-in PBE atom."}, "check_against_measurements": "This kind of step is unchecked, as the check had no such case. On 16 measured enthalpies of reductive elimination (of H2, CH4, SiH4 or a halogen, mostly from groups 13 and 14), ωB97M-V is off by a mean of 11 kJ/mol (3.7%), and passes the marks that were set beforehand.", "check_of_the_search": "Of 139 random reactions that were searched again, with 2.5 times the effort and other random starts, 0 of 263 species and 2 of 32 saddles came out over 4 kJ/mol lower. The largest fall in a barrier was 41 kJ/mol (13%). The reaction enthalpies moved by a mean of 0.1 kJ/mol (0.04%). That leaves out 1 whose repeat hadn't ended.", "products_less_reactants": {"enthalpy_at_298_K_kJ_per_mol": {"ωB97M-V": 110.7, "PBE0-D3(BJ)": 125.3, "r²SCAN-D4": 117.3, "ωB97M(2)": 113.0, "CCSD(T)": 109.9}, "agreement": "The 5 values agree on its sign. They span 15 kJ/mol, or 14% of ωB97M-V's.", "its_parts_kJ_per_mol": {"ωB97M-V electronic energy": 127.0, "spin–orbit shift": 0.0, "PBE0-D3(BJ) zero-point energy": -19.7, "heating to 298 K": 3.4}, "PBE0-D3(BJ)_entropy_at_298_K_J_per_mol_K": 124, "ωB97M-V_Gibbs_energy_at_1_bar_kJ_per_mol": {"298 K": 74, "500 K": 48, "700 K": 23}, "D3(BJ)_dispersion's_part_of_PBE0's_value_kJ_per_mol": 5.8}, "barrier": {"path": "One step, in the reactant's spin, in which a hydrogen moves from the ligand's β carbon to the centre, through a four-membered ring. No other mechanism was searched, and one may be faster.", "search": "It's the lowest found in 16 tries with the learned potential OrbMol-v2, refined in PBE0-D3(BJ). It was followed downhill to both sides in PBE0-D3(BJ) too.", "check_against_measurements": "A check on 9 measured activation energies (of β-hydride elimination from alkyls of B, Al and Ga, and of the decay of SiH4, Si2H6 and GeH4) missed its marks, as only 5 gave a saddle in PBE0. With ωB97M-V added for such saddles, 9 of the same cases give one, and ωB97M-V is off by a mean of 10 kJ/mol (6.3%), and most on Si2H6, whose saddle lies under its products. Its changes between like molecules are 83% off, and too few are clear for a verdict.", "from_the_separate_reactants_to_the_saddle_without_tunnelling": {"enthalpy_at_298_K_kJ_per_mol": {"ωB97M-V": 136.9, "PBE0-D3(BJ)": 130.9, "r²SCAN-D4": 116.6, "ωB97M(2)": 137.7, "CCSD(T)": 134.9}, "agreement": "The 5 values agree on its sign. They span 21 kJ/mol, or 15% of ωB97M-V's.", "its_parts_kJ_per_mol": {"ωB97M-V electronic energy": 148.6, "spin–orbit shift": 0.0, "PBE0-D3(BJ) zero-point energy": -9.1, "heating to 298 K": -2.7}, "PBE0-D3(BJ)_entropy_at_298_K_J_per_mol_K": -21, "ωB97M-V_Gibbs_energy_at_1_bar_kJ_per_mol": {"298 K": 143, "500 K": 147, "700 K": 150}, "D3(BJ)_dispersion's_part_of_PBE0's_value_kJ_per_mol": -1.0}, "saddle_in_PBE0-D3(BJ)": {"imaginary_wavenumber_cm⁻¹": 789, "breaking": [{"bond": "C–H", "length_Å": 1.701, "order": 0.29}, {"bond": "Ga–C", "length_Å": 2.159, "order": 0.52}], "forming": [{"bond": "Ga–H", "length_Å": 1.658, "order": 0.59}], "moving_hydrogen's_intrinsic_charge_e": -0.07, "centre's_intrinsic_charge_e": 0.37, "atoms_Å": "Ga 0.000 0.000 0.000; H 0.483 0.418 -1.398; H -1.303 -0.581 0.570; C 1.674 0.017 1.527; C 1.591 -1.198 0.835; H 0.513 1.168 1.058; H 1.293 0.094 2.538; H 2.442 0.737 1.272; H 1.124 -2.048 1.312; H 2.286 -1.399 0.032"}}, "rates": {"method": "Transition-state theory for this one path, with no tunnelling or recrossing. It's capped where the step or its reverse would outrun the collisions of hard spheres 5 Å across. It's the forward rate alone, in the high-pressure limit, so a small molecule at a reactor's pressure can be far slower, and a surface far faster. The rates aren't checked against measurements, and an error of 10 kJ/mol changes one 8-fold at 300 °C. The methods share their entropies, whose error can be tenfold too, and isn't in the spread.", "200 °C": {"log10_of_the_rate_per_s": {"ωB97M-V": -3.1, "PBE0-D3(BJ)": -2.5, "r²SCAN-D4": -0.9, "ωB97M(2)": -3.2, "CCSD(T)": -2.9}, "spread_across_methods_in_powers_of_ten": 2.3, "in_ωB97M-V": {"set_by": "the saddle", "ΔH_kJ_per_mol": 136, "log10_of_the_prefactor_of_exp(−ΔH/RT)_per_s": 11.9}}, "300 °C": {"log10_of_the_rate_per_s": {"ωB97M-V": -0.4, "PBE0-D3(BJ)": 0.1, "r²SCAN-D4": 1.4, "ωB97M(2)": -0.5, "CCSD(T)": -0.2}, "spread_across_methods_in_powers_of_ten": 1.9, "in_ωB97M-V": {"set_by": "the saddle", "ΔH_kJ_per_mol": 136, "log10_of_the_prefactor_of_exp(−ΔH/RT)_per_s": 12.0}}, "400 °C": {"log10_of_the_rate_per_s": {"ωB97M-V": 1.5, "PBE0-D3(BJ)": 2.0, "r²SCAN-D4": 3.1, "ωB97M(2)": 1.5, "CCSD(T)": 1.7}, "spread_across_methods_in_powers_of_ten": 1.6, "in_ωB97M-V": {"set_by": "the saddle", "ΔH_kJ_per_mol": 136, "log10_of_the_prefactor_of_exp(−ΔH/RT)_per_s": 12.1}}}, "species": [{"species": "GaH2Et", "name": "ethyldihydridogallium", "formula": "C2H7Ga", "spin": "singlet", "starts_relaxed": {"by the learned potential": 24, "by DFT, until clearly higher": 2}, "in_PBE0-D3(BJ)": {"bonds_to_the_centre": [{"ligand": "H", "count": 2, "distances_Å": {"Ga–H": 1.56}, "bond_order": 0.94, "relaxed_force_constant_N_per_m": 220, "ligand's_intrinsic_charge_e": -0.16}, {"ligand": "Et", "count": 1, "distances_Å": {"Ga–C": 1.962}, "bond_order": 0.9, "relaxed_force_constant_N_per_m": 228, "ligand's_intrinsic_charge_e": -0.28}], "angles_degrees": {"C–Ga–H": [120], "H–Ga–H": [119]}, "centre's_charge_e": {"intrinsic": 0.61, "Bader": 1.21}, "dipole_moment_D": 0.79, "highest_filled_level_eV": -7.52, "orbital_gap_eV": 6.13, "zero_point_energy_kJ_per_mol": 203.1, "entropy_at_298_K_J_per_mol_K": 313, "strongest_harmonic_infrared_bands_[cm⁻¹,km/mol]": [[567, 43], [679, 91], [764, 170], [1953, 438], [3033, 59]], "atoms_Å": "Ga 0.000 0.000 0.000; H -0.274 -0.718 -1.358; H -1.100 0.929 0.605; C 1.879 0.517 2.231; C 1.704 -0.265 0.935; H 1.819 1.595 2.061; H 1.103 0.269 2.959; H 2.844 0.316 2.703; H 1.802 -1.342 1.114; H 2.502 -0.028 0.223"}}, {"species": "GaH3", "name": "gallium trihydride", "formula": "H3Ga", "spin": "singlet", "starts_relaxed": {"by the learned potential": 16, "by DFT, until clearly higher": 3}, "in_PBE0-D3(BJ)": {"bonds_to_the_centre": [{"ligand": "H", "count": 3, "distances_Å": {"Ga–H": 1.554}, "bond_order": 0.95, "relaxed_force_constant_N_per_m": 228, "ligand's_intrinsic_charge_e": -0.16}], "angles_degrees": {"H–Ga–H": [120]}, "centre's_charge_e": {"intrinsic": 0.47, "Bader": 1.18}, "dipole_moment_D": 0.0, "highest_filled_level_eV": -8.59, "orbital_gap_eV": 6.77, "zero_point_energy_kJ_per_mol": 49.2, "entropy_at_298_K_J_per_mol_K": 218, "strongest_harmonic_infrared_bands_[cm⁻¹,km/mol]": [[732, 157], [766, 275], [1989, 496]], "atoms_Å": "Ga 0.000 0.000 0.000; H 0.301 0.939 -1.200; H 1.107 -0.299 1.048; H -1.408 -0.639 0.152"}}, {"species": "C2H4", "name": "ethylene", "formula": "C2H4", "smiles": "C=C", "spin": "singlet"}], "run_times": ["search over shapes, conformers and spins, with the learned potential OrbMol-v2, 3 runs (4 to 10 atoms): 14 to 24 s each on 4 vCPUs (AMD EPYC, Intel Xeon).", "PBE0-D3(BJ) relaxations and vibrations, in the DFT code, 3 runs (4 to 10 atoms): 10 to 97 s each on 4 vCPUs (AMD EPYC).", "single points in four functionals, with PBE0's charges and bond orders, in the DFT code, 4 runs (4 to 10 atoms): 17 to 78 s each on 4 vCPUs (AMD EPYC).", "CCSD(T) in a triple-zeta basis, and MP2 in a quadruple-zeta one, in the DFT code, 2 runs (10 atoms): 27 to 29 s each on 8 vCPUs (AMD EPYC).", "CCSD(T) in a triple-zeta basis, and MP2 in a quadruple-zeta one, in the DFT code, 2 runs (4 to 6 atoms): 5 to 6 s each on 4 vCPUs (AMD EPYC).", "search for the saddle point, with the learned potential OrbMol-v2 (10 atoms): 72 s on 4 vCPUs (AMD EPYC).", "PBE0-D3(BJ) saddle search and vibrations, in the DFT code (10 atoms): 121 s on 4 vCPUs (AMD EPYC)."]}